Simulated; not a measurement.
{"formula": "AgBi2TeS3", "space_group": "R-3m", "property": "orbital make-up of the electronic states", "method": {"name": "r²SCAN+rVV10, with Löwdin's projections of the states", "program": "our DFT code", "known_error": "In our tests on 61 crystals, our DFT code and VASP agreed within 0.05 eV on a centre and 1 point on a share nine times in ten, but another choice of orbitals often changes a share by 10 to 60% of itself, and typically moves a centre by 0.1 eV, or by 0.3 for an early metal's d and 0.7 for a metal's p."}, "notes": ["Our DFT code projects the states on free atoms' orbitals, made orthogonal by Löwdin's method, and our own script averages over energy, so counts and shares are approximate.", "A shell's centre is the mean energy of the middle 80% of its filled states, over all its element's atoms, and its marks are the means around their 10% and 90% points. Its count includes its share of the bonds, so a formally empty shell has one too.", "Energies are from the Fermi level, and states are counted down to −12 eV, or −17 for Bi 6s, Bi 6p, Te 5s, Te 5p and S 3p. A shell may have gaps between its marks, so its centre is a mean and needn't be a level. Weight in a distant band can pull a mark far out, and the centre too.", "Densities of states are of both spins, and are converged to about 5%, except beside narrow peaks and in dips. Those at the Fermi level are averaged over about 0.1 eV, so beside a steep edge they take in its tail.", "The rest of the states lies in shells that aren't named, such as most elements' outer s, or in no orbital, as between the atoms. Most metals' empty p shells aren't projected on, so their neighbours' counts and shares take in part of that weight.", "These states are calculated without spin–orbit coupling, which would split Bi 6p and Te 5p."], "values": {"filled_shells": {"Ag 4d": {"electrons_per_atom": 9.8, "centre_eV": -3.58, "lower_mark_eV": -4.6, "upper_mark_eV": -1.6}, "Bi 6s": {"electrons_per_atom": 1.9, "centre_eV": -10.3, "lower_mark_eV": -13.7, "upper_mark_eV": -3.6}, "Bi 6p": {"electrons_per_atom": 2.3, "centre_eV": null, "lower_mark_eV": null, "upper_mark_eV": -1.8}, "Te 5s": {"electrons_per_atom": 1.9, "centre_eV": -10.56, "lower_mark_eV": -11.6, "upper_mark_eV": -7.2}, "Te 5p": {"electrons_per_atom": 4.3, "centre_eV": -1.94, "lower_mark_eV": -4.6, "upper_mark_eV": -0.4}, "S 3p": {"electrons_per_atom": 4.7, "centre_eV": -2.53, "lower_mark_eV": -5.1, "upper_mark_eV": -0.6}}, "states_at_the_fermi_level_per_eV_per_atom": 0.36, "mean_states_per_eV_per_atom_in_ranges_from_the_fermi_level": {"−1.5 to 0 eV": 0.81, "−0.3 to 0 eV": 0.39, "0 to 0.3 eV": 0.42, "0 to 1.5 eV": 0.095}, "shares_at_the_fermi_level_percent": {"S 3p": 40, "Te 5p": 38, "Bi 6s": 11, "Ag 4d": 7, "Bi 6p": 2, "the rest": 2}, "states_at_the_fermi_level_per_eV_per_atom_of_its_element": {"Ag 4d": 0.18, "Bi 6s": 0.13, "Bi 6p": 0.021, "Te 5s": 0.004, "Te 5p": 0.95, "S 3p": 0.33}}, "structure": {"cell": {"a": 8.098, "c": 20.146}, "sites": [["Ag", "6c", 0, 0, 0.4105], ["Bi", "3a", 0, 0, 0], ["Bi", "9d", 0.5, 0, 0.5], ["Te", "6c", 0, 0, 0.2665], ["S", "18h", 0.1579, 0.8421, 0.0877]], "relaxed_in": "r²SCAN+rVV10", "starting_structure": "a calculated one from the Alexandria database"}, "ground_state": {"method": "r²SCAN+rVV10", "program": "our DFT code", "energy_above_hull_meV_per_atom": 110, "magnetic_order": "none"}, "notes_on_the_results": {"notes": ["Part of Bi 6p lies far down, among the s bands, which pull its lower mark down to −11.9 eV, and can pull its centre too, which comes out at −4.30 eV, so neither is given as a value.", "Within 1.5 eV of the Fermi level the density of states, per eV and atom and averaged over about 0.1 eV, is highest (1.22) at −0.55 eV. It stays above half of that from −2.93 to −0.33 eV, which reaches beyond those 1.5 eV. Unaveraged, it is under 0.002, as in a gap or a very light band, from about +0.38 to +1.63 eV."]}, "run_times": {"this_property": ["Our DFT code, r²SCAN+rVV10 single point with density of states (14 atoms, 6×6×6 k-mesh, 10×10×10 k-mesh for the density of states): 33 s on 16 vCPUs (AMD EPYC)."]}}